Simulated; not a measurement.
{"formula": "Ac2PuO6", "space_group": "Pnnm", "property": "band gap", "method": {"name": "HSE06, without phonons or spin–orbit coupling", "program": "dft", "known_error": "We have no test on such magnets, and in our tests on four magnetic dioxides of actinides HSE06 missed the measured gap by 0.3 eV on average."}, "notes": ["The least direct gap is taken within one spin.", "HSE06's band edges were sought on its k-mesh, at points where the ground state's bands lie at or near their edges, and where its own levels pointed to a narrower gap. So a place that symmetry doesn't fix is usually taken from those bands, and is only rough.", "Spin–orbit coupling, which is left out, splits a partly filled f shell, and may change this gap markedly.", "Coordinates of k are in the reciprocal axes of the conventional cell.", "The remaining notes are on the crystal's structure and ground state.", "A partly filled 5f shell has several states in r²SCAN, and a calculation can end in one that is up to 0.1 eV per atom above the lowest, with another gap and another ranking of the magnetic orders.", "r²SCAN puts the filled 5f levels of plutonium too high and the empty ones too low, so the real gap may be much wider than r²SCAN's, as it was by 1.5 to 2 eV in our tests of three dioxides.", "r²SCAN can choose the wrong magnetic order, or give one to a crystal that really has none."], "caution": "The crystal's structure or ground state is in some doubt; see the notes after the results.", "values": {"band_gap_eV": 2.77, "gap_type": "indirect, but nearly direct", "valence_top_at": "near k = (0.44, 0, 0)", "conduction_bottom_at": "zone-boundary point k = (0.5, 0, 0.5)", "least_direct_gap_eV": 2.79, "least_direct_gap_at": "zone-boundary point k = (0.5, 0, 0.5)", "band_gap_with_spin_orbit_eV": null}, "structure": {"cell": {"a": 6.066, "b": 6.174, "c": 9.627}, "sites": [["Ac", "4e", 0, 0, 0.2803], ["Pu", "2c", 0, 0.5, 0], ["O", "4g", 0.2801, 0.3395, 0], ["O", "8h", 0.151, 0.6907, 0.1561]], "relaxed_in": "r²SCAN", "starting_structure": "a calculated one from the Alexandria database"}, "ground_state": {"method": "r²SCAN", "program": "dft", "energy_above_hull_meV_per_atom": 57, "band_gap_eV": 0.91, "band_gap_with_spin_orbit_eV": 0.84, "magnetic_order": "ferromagnetic", "kind_of_order_is_decided_in_this_method": false}, "notes_on_the_results": {"notes": ["Both edges belong to the majority spin.", "HSE06 with spin–orbit coupling isn't set up here for magnets. The change that the coupling makes in r²SCAN would leave a gap of 2.70 eV, but what it does to this partly filled shell there needn't hold in HSE06.", "The remaining notes are on the crystal's structure and ground state.", "The ground state's moments on plutonium are the spins alone, without the orbital moments that spin–orbit coupling brings. The real moments on plutonium, and their order, may be quite different, or they may vanish.", "The magnetic order is undecided, since the lowest states are too close to rank with confidence.", "The gap depends on the order: in r²SCAN and on the same k-points, another state, with opposed spins and no net moment, has a gap that is 0.18 eV wider."]}, "run_times": {"this_property": ["HSE06 single point with band energies, 2 runs (18 atoms, 18 k-points, bands at 9 k-points, spin-polarised): 21 to 23 min each on 32 vCPUs (Intel Xeon).", "PBEsol+U single point, 2 runs (18 atoms, 8 k-points, spin-polarised): 8 to 25 s each on 4 vCPUs (AMD EPYC).", "PBEsol+U search for the lowest filling of the orbitals (18 atoms, 8 k-points, spin-polarised, light settings): 91 s on 4 vCPUs (AMD EPYC).", "Together these used 24 vCPU-hours."]}}